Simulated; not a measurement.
{"formula": "AgGeTeO6", "space_group": "C2/c", "property": "altermagnetism and spin splitting", "method": {"name": "r²SCAN", "program": "dft", "known_error": "Its classing of a given order agreed with a second analysis for all 137 antiferromagnets in our tests, so it is as sure as the calculated order and structure."}, "notes": ["These values belong to the calculated collinear order, which may well not be the real one, and another order would have others.", "In the calculated order, spins are opposed in all of the Ag–Ag pairs at 4.85 Å and in none at 5.03 Å. The real crystal's pattern can be another.", "The values leave out spin–orbit coupling.", "The remaining notes are on the crystal's structure and ground state.", "r²SCAN can choose the wrong magnetic order, or give one to a crystal that really has none."], "caution": "The crystal's structure or ground state is in some doubt; see the notes after the results.", "values": {"is_altermagnet": false, "largest_spin_moment_within_a_sphere_μB": 0.48, "best_other_order_less_best_altermagnet_meV_per_magnetic_atom": -5.8}, "structure": {"cell": {"a": 5.027, "b": 8.854, "c": 9.692, "beta": 93.04}, "sites": [["Ag", "4a", 0, 0, 0], ["Ge", "4e", 0, 0.3635, 0.25], ["Te", "4e", 0, 0.6972, 0.25], ["O", "8f", 0.1408, 0.4734, 0.8577], ["O", "8f", 0.1939, 0.2201, 0.3556], ["O", "8f", 0.1968, 0.154, 0.8622]], "relaxed_in": "r²SCAN", "starting_structure": "a calculated one from the Alexandria database"}, "ground_state": {"method": "r²SCAN", "program": "dft", "energy_above_hull_meV_per_atom": 7, "magnetic_order": "antiferromagnetic", "kind_of_order_is_decided_in_this_method": false}, "notes_on_the_results": {"notes": ["It isn't an altermagnet, since a translation takes one spin's atoms to the other's, which makes the two spins' bands the same at every k-point. Of the orders that were searched, the best altermagnet lies 5.8 meV per Ag higher.", "The remaining notes are on the crystal's structure and ground state.", "The crystal's relaxation began in space group P-31c with 18 atoms in the primitive cell, and didn't keep that symmetry.", "The magnetic order is undecided, since the states that were compared may fill their orbitals differently.", "Against the structure on which the magnetic orders were first compared, the lowest one's relaxation strains the crystal by up to 2.9% and shifts atoms by up to 0.30 Å.", "Without a U, the gap in r²SCAN of a compound with moments on an open d shell can be several times too narrow."]}}